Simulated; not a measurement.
{"formula": "La2Ag2O2TeSe", "space_group": "P4mm", "property": "elastic stiffness", "method": {"name": "r²SCAN, from the stresses under strains of about 1% with the atoms relaxed, at 0 K", "program": "dft", "known_error": "In our tests of r²SCAN on semiconductors and insulators without moments, the bulk modulus was typically 6% from the measured one (167 crystals), and the shear modulus 4%, mostly too high (57)."}, "notes": ["The constants are the independent ones, in Voigt's notation, with x along a and y in the plane of a and b.", "The first three moduli are a polycrystal's, as Hill's means of Reuss's and Voigt's bounds, and they give the sound speeds and the Debye temperature. The hydrostatic bulk modulus is a single crystal's, in the limit of zero pressure. The minimum conductivity is Cahill's estimate of what vibrations alone would carry in the same solid fully disordered, at high temperature, and isn't the crystal's.", "An elastically stable crystal can still have unstable vibrations.", "The values leave out spin–orbit coupling.", "The remaining notes are on the crystal's structure and ground state.", "r²SCAN puts Cu's and Ag's filled d levels too high, so such a compound's gap is typically 0.6 to 1.1 eV too narrow, and can close.", "With spin–orbit coupling a gap in r²SCAN is usually too narrow, so it needn't be nearer the real one than the gap without."], "values": {"bulk_modulus_GPa": 70.6, "shear_modulus_GPa": 34.4, "young_modulus_GPa": 88.9, "poisson_ratio": 0.29, "elastically_stable": true, "elastic_constants_GPa": {"C11": 138, "C12": 49.8, "C13": 48.7, "C33": 84.2, "C44": 31.3, "C66": 43.3}, "density_g_per_cm3": 7.16, "hydrostatic_bulk_modulus_GPa": 68.6, "bulk_modulus_bounds_GPa": [68.6, 72.7], "shear_modulus_bounds_GPa": [33.5, 35.3], "universal_anisotropy_index": 0.33, "bulk_over_shear_modulus": 2.05, "young_moduli_along_x_y_z_GPa": [105, 105, 58.9], "linear_compressibilities_along_x_y_z_per_TPa": [3.21, 3.21, 8.16], "longitudinal_sound_speed_km_per_s": 4.03, "transverse_sound_speed_km_per_s": 2.19, "mean_sound_speed_km_per_s": 2.45, "debye_temperature_K": 263, "minimum_lattice_thermal_conductivity_W_per_m_K": 0.61}, "structure": {"cell": {"a": 4.183, "c": 9.701}, "sites": [["Ag", "2c", 0.5, 0, 0], ["La", "1a", 0, 0, 0.3555], ["La", "1b", 0.5, 0.5, 0.5995], ["O", "2c", 0.5, 0, 0.4788], ["Te", "1a", 0, 0, 0.7943], ["Se", "1b", 0.5, 0.5, 0.1888]], "relaxed_in": "r²SCAN", "starting_structure": "a calculated one from the Open Quantum Materials Database"}, "ground_state": {"method": "r²SCAN", "program": "dft", "energy_above_hull_meV_per_atom": 3, "magnetic_order": "none"}, "run_times": {"this_property": ["r²SCAN relaxation in a fixed cell for the elastic constants, 5 runs (8 atoms, 100 k-points): from 22 s (3 steps) to 42 s (4 steps) on 4 vCPUs (AMD EPYC), summing to 2.8 min."]}}